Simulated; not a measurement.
{"formula": "BaCd2P2", "space_group": "P-3m1", "property": "orbital make-up of the electronic states", "method": {"name": "r²SCAN+rVV10, with Löwdin's projections of the states", "program": "our DFT code", "known_error": "In our tests on 61 crystals, our DFT code and VASP agreed within 0.05 eV on a centre and 1 point on a share nine times in ten, but another choice of orbitals often changes a share by 10 to 60% of itself, and typically moves a centre by 0.1 eV, or by 0.3 for an early metal's d and 0.7 for a metal's p."}, "notes": ["Our DFT code projects the states on free atoms' orbitals, made orthogonal by Löwdin's method, and our own script averages over energy, so counts and shares are approximate.", "A shell's centre is the mean energy of the middle 80% of its filled states, over all its element's atoms, and its marks are the means around their 10% and 90% points. Its count includes its share of the bonds, so a formally empty shell has one too.", "In our tests against measurement (in arXiv:1505.05245 and arXiv:2007.11150), r²SCAN put the d states of Zn and Cd 1.6 to 3.2 eV too high.", "Energies are from the valence-band top, and states are counted down to −17 eV. A shell may have gaps between its marks, so its centre is a mean and needn't be a level. Weight in a distant band can pull a mark far out, and the centre too.", "The shares of the highest filled and the lowest empty state are means over any states that are degenerate with them. Those within 0.3 eV can differ, since a flatter band nearby can outweigh that state.", "The empty d shell of Ba is projected on for the shares, and not for the counts.", "The d shell of Ba is wide enough to take in part of the neighbours' states, so its weight in the filled states can be too high.", "These states are calculated without spin–orbit coupling, which would split Ba 5p.", "The remaining notes are on the crystal's structure and ground state.", "The gap in r²SCAN+rVV10 is typically 20 to 30% too narrow, by our tests."], "caution": "Some of these results are doubtful; see the notes after them.", "values": {"filled_shells": {"Ba 5p": {"electrons_per_atom": 6.0, "centre_eV": -13.15, "lower_mark_eV": -13.4, "upper_mark_eV": -12.1}, "Cd 4d": {"electrons_per_atom": 10.0, "centre_eV": -8.62, "lower_mark_eV": -9.2, "upper_mark_eV": -8.0}, "P 3p": {"electrons_per_atom": 4.8, "centre_eV": -2.11, "lower_mark_eV": -5.0, "upper_mark_eV": -0.8}}, "shares_within_0.3_eV_of_the_valence_band_top_percent": {"P 3p": 88, "Cd 4d": 4, "Ba 5d": 4, "the rest": 4}, "shares_within_0.3_eV_of_the_conduction_band_bottom_percent": {"Ba 5d": 41, "P 3p": 11, "Cd 4d": 1, "the rest": 47}, "shares_of_the_highest_filled_state_percent": {"P 3p": 92, "Cd 4d": 5, "the rest": 4}, "shares_of_the_lowest_empty_state_percent": {"Ba 5d": 17, "P 3p": 1, "the rest": 82}}, "structure": {"cell": {"a": 4.401, "c": 7.554}, "sites": [["Ba", "1a", 0, 0, 0], ["Cd", "2d", "1/3", "2/3", 0.3696], ["P", "2d", "1/3", "2/3", 0.7335]], "relaxed_in": "r²SCAN+rVV10", "starting_structure": "a calculated one from the Materials Project"}, "ground_state": {"method": "r²SCAN+rVV10", "program": "our DFT code", "energy_above_hull_meV_per_atom": 0, "magnetic_order": "none"}, "notes_on_the_results": {"notes": ["The highest energy at which Ba 5p holds most of the states is −12.85 eV, and the next band begins 1.85 eV above that.", "The rest of the states lies in shells that aren't named, such as most elements' outer s, or in no orbital, as between the atoms. At the conduction-band bottom it is so large that the named shells are a poor description. Most metals' empty p shells aren't projected on, so their neighbours' counts and shares take in part of that weight."]}, "run_times": {"this_property": ["Our DFT code, r²SCAN+rVV10 single point with density of states, 2 runs (5 atoms, 196 k-points, 1,800-point k-mesh for the density of states): 7 to 8 s each on 16 vCPUs (AMD EPYC).", "Of these, the runs added for the analysis of the shells (methods run: r²SCAN+rVV10) used 2.1 vCPU-minutes.", "Of these, the runs added for the analysis of the band edges (methods run: r²SCAN+rVV10) used 1.9 vCPU-minutes.", "A calculation may also rest on runs that weren't added for it."]}}